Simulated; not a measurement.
{"formula": "C22H24Cl2Cu2F2N4O12", "space_group": "P-1", "property": "refractive index and optical absorption", "method": {"name": "r²SCAN+rVV10 by independent particles, moved to HSE06's gap, without excitons, local fields, phonons or spin–orbit coupling", "program": "dft", "known_error": "We have no test on magnets, and in our tests on 54 other crystals with direct gaps over 1.2 eV, it missed the refractive index measured below the gap by 3% on average."}, "notes": ["In a magnet one shift for all transitions is crude, and those within an ion's own shell, which colour many such crystals, are missing. Local fields, which are strong in a molecule or a molecular ion, would lower the index most along its bonds, and can halve the birefringence, though they hardly changed a carbonate's.", "The onsets share the error of HSE06's gap. In our tests on nine magnetic oxides of copper, HSE06's gap was always wider than the measured one, by 1.4 eV on average.", "Coordinates of k are in the reciprocal axes of the conventional cell.", "The remaining notes are on the crystal's structure and ground state.", "Without a U, the gap in r²SCAN+rVV10 of a compound with moments on an open d shell can be several times too narrow.", "r²SCAN+rVV10 can choose the wrong magnetic order, or give one to a crystal that really has none."], "values": {"refractive_index_at_long_wavelengths": 1.8, "electronic_permittivity": 3.23, "refractive_index_at_589_nm": 1.86, "refractive_index_at_589_nm_by_polarisation": {"at 36° from b": 1.55, "at 23° from a": 1.99, "at 47° from c": 2.01}, "birefringence_at_long_wavelengths": 0.385, "birefringence_at_589_nm": 0.456, "abbe_number": 13, "onset_of_direct_absorption_at_1_per_μm_eV": 3.15, "onset_above_band_gap_eV": 0.0, "onset_of_direct_absorption_at_10_per_μm_eV": 3.15, "direct_absorption_at_589_nm_per_μm": 0, "efficiency_of_an_ideal_solar_cell_0.5_μm_thick_by_direct_absorption_percent": 2.0}, "structure": {"cell": {"a": 7.707, "b": 8.056, "c": 10.515, "alpha": 100.87, "beta": 96.95, "gamma": 96.69}, "sites": [["N", "2i", 0.0971, 0.3075, 0.2283], ["N", "2i", 0.1976, 0.8992, 0.7669], ["H", "2i", 0.0228, 0.6951, 0.1675], ["H", "2i", 0.0686, 0.2014, 0.696], ["H", "2i", 0.0687, 0.4488, 0.4139], ["H", "2i", 0.0913, 0.5385, 0.7194], ["H", "2i", 0.0646, 0.8338, 0.5778], ["H", "2i", 0.1374, 0.7208, 0.3292], ["H", "2i", 0.1994, 0.9991, 0.3363], ["H", "2i", 0.2486, 0.7232, 0.6024], ["H", "2i", 0.316, 0.4901, 0.2909], ["H", "2i", 0.3388, 0.8208, 0.1432], ["H", "2i", 0.4449, 0.9777, 0.7277], ["H", "2i", 0.4157, 0.5025, 0.7851], ["Cu", "2i", 0.0168, 0.9038, 0.8712], ["C", "2i", 0.0128, 0.6236, 0.6759], ["C", "2i", 0.0538, 0.7793, 0.264], ["C", "2i", 0.1377, 0.7706, 0.6462], ["C", "2i", 0.2532, 0.3757, 0.2196], ["C", "2i", 0.2932, 0.1792, 0.0082], ["C", "2i", 0.348, 0.9954, 0.7947], ["C", "2i", 0.3586, 0.3131, 0.1192], ["C", "2i", 0.3649, 0.6555, 0.9635], ["C", "2i", 0.4023, 0.1306, 0.9114], ["C", "2i", 0.4248, 0.784, 0.0715], ["C", "2i", 0.4679, 0.6048, 0.8687], ["O", "2i", 0.1311, 0.102, 0.9952], ["O", "2i", 0.1471, 0.9369, 0.2487], ["O", "2i", 0.2547, 0.0834, 0.5146], ["O", "2i", 0.2962, 0.3862, 0.5648], ["O", "2i", 0.4487, 0.2377, 0.4067], ["O", "2i", 0.4737, 0.7628, 0.3681], ["Cl", "2i", 0.3828, 0.2373, 0.5297], ["F", "2i", 0.1976, 0.5738, 0.9511]], "relaxed_in": "r²SCAN+rVV10", "starting_structure": "a measured one from the Crystallography Open Database"}, "ground_state": {"method": "r²SCAN+rVV10", "program": "dft", "energy_above_hull_meV_per_atom": 488, "magnetic_order": "antiferromagnetic"}, "notes_on_the_results": {"notes": ["Every transition is moved up by 1.29 eV, which makes the least direct gap 3.15 eV, as in HSE06. That is also its band gap.", "The transition across r²SCAN+rVV10's least direct gap, at the zone-boundary point k = (0.5, −0.5, 0.5), is weak: its Kane energy 2|p|²/m is 0.13 eV, as a mean over polarisations. The first transition at that point whose mean Kane energy is 1 eV or more lies 1.74 eV higher. But absorption is strong just above that gap, so the transition across the least direct gap doesn't describe the edge.", "Some polarisation reaches 1 per μm at 3.15 eV, and at 3.94 eV all of them do, a spread of 0.79 eV. The first polarisation lies at 36° from c and the last at 46° from a, 89° apart. In between, the strongest absorption falls back to 0.00 per μm, at 3.28 eV.", "Up to 10 eV, the mean ε₂, smoothed by 0.1 eV, has 5 peaks, of which the lowest in energy and the most prominent are 2.9 at 4.0 eV, 2.8 at 4.8 eV, 2.7 at 5.5 eV and 2.7 at 6.4 eV.", "Sunlight (AM1.5G) offers 1.2 mA/cm² above the band gap of 3.15 eV, of which a film 500 nm thick on a mirror, with no reflection at its front, absorbs 0.8. With only the radiative loss of a perfect absorber with that gap, a film's efficiency would be 2.0%.", "The remaining notes are on the crystal's structure and ground state.", "Its volume ends 7% smaller than in the measured structure from which it began. The calculation leaves out thermal and zero-point expansion."]}, "run_times": {"this_property": ["HSE06 single point with band energies (68 atoms, 12 k-points, bands at 6 k-points, spin-polarised): 2.3 min on 32 vCPUs (Intel Xeon).", "r²SCAN+rVV10 single point with independent-particle optics (68 atoms, 72 k-points, 36-point k-mesh for the optics, 292 bands, k·p interpolation between the k-points, spin-polarised): 7.8 min on 16 vCPUs (Intel Xeon).", "r²SCAN+rVV10 single point with independent-particle optics (68 atoms, 72 k-points, 1 k-point for the optics, 87 empty bands, spin-polarised): 9.3 min on 16 vCPUs (Intel Xeon).", "Together these used 5.8 vCPU-hours."]}}